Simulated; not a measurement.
{"formula": "LaGaSn", "space_group": "Cc", "property": "optical response and colour of a metal", "method": {"name": "r²SCAN", "program": "dft", "known_error": "In our tests on 21 metals, its reflectance near 633 nm missed the measured one by 4 percentage points in the median, but by 19 to 28 in copper, TiN and AuAl₂, and in an earlier test by 38 in VN."}, "notes": ["The spectrum is that of independent particles, without local fields or spin–orbit coupling. The free electrons' damping isn't calculated, but taken as 0.1 eV. The transitions between bands are smeared by 0.1 eV, and their lifetimes, which would smooth peaks and dips, are left out.", "A reflectance is a flat surface's at normal incidence, and the colour is that of its mirror reflection in daylight. They and ε are means over polarisations. The film is free-standing and has that mean ε, and the sunlight is AM1.5G. The sphere is far smaller than the wavelength, and a value for a range is a mean over photon energy. The dip is the lowest clear local minimum from 390 to 750 nm, and its place is only rough.", "r²SCAN misplaces the f levels of La, so the transitions from or to them are unreliable."], "caution": "Some of these results are doubtful; see the notes after them.", "structure": {"cell": {"a": 6.445, "b": 6.425, "c": 8.407, "beta": 112.2}, "sites": [["La", "4a", 0, 0.1171, 0], ["Ga", "4a", 0.1407, 0.4349, 0.667], ["Sn", "4a", 0.3945, 0.1074, 0.8333]], "relaxed_in": "r²SCAN", "starting_structure": "a calculated one from the Alexandria database"}, "values": {"unscreened_plasma_energy_of_free_electrons_eV": null, "polarisation_of_plasmon_and_onset": "none, as they are those of the mean ε", "lowest_plasmon_eV": null, "interband_onset_eV": null, "reflectance_percent": {"450 nm": 52, "550 nm": 49, "633 nm": 50, "650 nm": 49}, "permittivity_at_633_nm": {"ε1": 7.6, "ε2": 21}, "dip_in_reflectance": {"wavelength_nm": 690, "reflectance_percent": 49}, "interband_ε2": {"0.5 eV": 51, "0.75 eV": 47, "1 eV": 35, "1.25 eV": 29, "1.5 eV": 21, "2 eV": 21, "3 eV": 19, "5 eV": 9.2}, "colour_CIELAB": {"L*": 76, "a*": 0, "b*": -2, "C*": 2}, "sunlight_absorbed_by_an_opaque_piece_percent": 47, "daylight_through_a_10_nm_film_percent": 22, "width_of_hyperbolic_range_eV": 0.0, "absorption_of_a_small_sphere_in_water_um2_per_um3": {"400 to 700 nm": 11, "700 to 1350 nm": 4.9}, "mean_interband_ε2_from_800_to_2500_nm": 36}, "ground_state": {"method": "r²SCAN", "program": "dft", "energy_above_hull_meV_per_atom": 28, "magnetic_order": "none"}, "notes_on_the_results": {"notes": ["In this method it is a semimetal, whose few free carriers depend on how the Fermi level is smeared. Their plasma energy comes out about 1.1 eV, which is too rough to count as a value, and the plasmon gets none either.", "Up to 8 eV, the mean ε₂ of the transitions between bands has a local peak of 53 at 0.6 eV. It is already over 1 at 0.3 eV, the lowest energy that is looked at, so no onset is given.", "At 633 nm, depending on the polarisation, the reflectance runs from 46 to 54%, a contrast of 8 points.", "The absorption of a small sphere of it in water has no strong, clear peak between 0.5 and 5 eV, but rises to 58 μm² per μm³ by 5 eV. The sphere's plasmon needs ε₁ near −3.5 and a small ε₂.", "From 2.65 eV to 3.16 eV, ε₁ is negative for one polarisation and positive for another. But to count as hyperbolic it has to be larger in size than ε₂ in both, and no such range is 0.05 eV wide. Within that stretch it comes nearest at 3.02 eV, where ε is −1.6 + 19i at 46° from c and 1.5 + 18i along b.", "The remaining notes are on the crystal's structure and ground state.", "The crystal lies 28 meV per atom above another structure of this formula, one from Alexandria in space group P3m1.", "The ground state's bands, in r²SCAN, touch or overlap only slightly, and that functional can close a real gap."]}, "run_times": {"this_property": ["r²SCAN single point with independent-particle optics (6 atoms, 384 k-points, 107 bands, k·p interpolation between the k-points): 2.5 min on 4 vCPUs (Intel Xeon)."]}}